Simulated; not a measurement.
{"formula": "Rb2CdPu3O12", "space_group": "P-1", "property": "electric field gradients and quadrupole couplings", "method": {"name": "r²SCAN+U (U = 1 eV on Pu)", "program": "dft", "known_error": "In our tests on 74 crystals, none a known magnet or with a U, 83 quadrupole couplings lay typically 10% from the measured ones, but small ones can be far off, and in four salts with nearly degenerate d orbitals Fe's Mössbauer splittings were mostly 1.6 to 3 times too large."}, "notes": ["The gradients are for atoms at rest. Vzz is the tensor's principal value of largest size. A coupling is the size of eQVzz/h, for the isotope's tabulated quadrupole moment Q (Stone, IAEA, INDC(NDS)-0833, 2021). A site's number counts its element's sites in the structure's order.", "Spin–orbit coupling is left out, which can move the gradients at and beside Pu. In our tests it moved some heavy elements' by next to nothing, and Bi's in Bi₂Se₃ by over half.", "The gradients are those of the magnetic state, whose order, uneven filling of the orbitals or slight distortion can give a site a gradient or an asymmetry that the structure's symmetry forbids. Where it makes a site's atoms differ, the largest is given. An NQR line leaves out the hyperfine field of that order, which would split it.", "The remaining notes are on the crystal's structure and ground state.", "With spin–orbit coupling a gap in r²SCAN+U is usually too narrow, so it needn't be nearer the real one than the gap without.", "r²SCAN+U can choose the wrong magnetic order, or give one to a crystal that really has none.", "With a U, an order of the f orbitals can distort a crystal far more than it really does."], "caution": "Some of these results are doubtful; see the notes after them.", "structure": {"cell": {"a": 7.482, "b": 7.496, "c": 7.543, "alpha": 63.67, "beta": 64.49, "gamma": 64.13}, "sites": [["Rb", "2i", 0.4164, 0.359, 0.3568], ["Cd", "1a", 0, 0, 0], ["Pu", "1b", 0, 0, 0.5], ["Pu", "1c", 0, 0.5, 0], ["Pu", "1d", 0.5, 0, 0], ["O", "2i", 0.0749, 0.6473, 0.0828], ["O", "2i", 0.0801, 0.7103, 0.6619], ["O", "2i", 0.0836, 0.0696, 0.6536], ["O", "2i", 0.308, 0.3167, 0.9234], ["O", "2i", 0.3253, 0.94, 0.293], ["O", "2i", 0.3418, 0.9159, 0.9325]], "relaxed_in": "r²SCAN+U (U = 1 eV on Pu)", "starting_structure": "a calculated one from the Alexandria database"}, "values": {"sites": {"Rb": {"Vzz_1e21_V_per_m2": -0.36, "asymmetry": 0.57, "Vzz_axis": "at 53° to its shortest bond (to O)", "isotope": "87Rb", "quadrupole_coupling_size_MHz": 1.15, "highest_NQR_line_MHz": 0.607}, "Cd": {"Vzz_1e21_V_per_m2": 4.96, "asymmetry": 0.89}, "Pu1": {"Vzz_1e21_V_per_m2": null}, "Pu2": {"Vzz_1e21_V_per_m2": null}, "Pu3": {"Vzz_1e21_V_per_m2": null}, "O1": {"Vzz_1e21_V_per_m2": 5.35, "asymmetry": 0.58, "isotope": "17O", "quadrupole_coupling_size_MHz": 3.31, "highest_NQR_line_MHz": 0.939}, "O2": {"Vzz_1e21_V_per_m2": 6.14, "asymmetry": 0.78, "isotope": "17O", "quadrupole_coupling_size_MHz": 3.8, "highest_NQR_line_MHz": 1.04}, "O3": {"Vzz_1e21_V_per_m2": 6.37, "asymmetry": 0.6, "isotope": "17O", "quadrupole_coupling_size_MHz": 3.94, "highest_NQR_line_MHz": 1.11}, "O4": {"Vzz_1e21_V_per_m2": -4.72, "asymmetry": 0.95, "isotope": "17O", "quadrupole_coupling_size_MHz": 2.92, "highest_NQR_line_MHz": 0.779}, "O5": {"Vzz_1e21_V_per_m2": 5.73, "asymmetry": 0.54, "isotope": "17O", "quadrupole_coupling_size_MHz": 3.55, "highest_NQR_line_MHz": 1.01}, "O6": {"Vzz_1e21_V_per_m2": 6.43, "asymmetry": 0.46, "isotope": "17O", "quadrupole_coupling_size_MHz": 3.98, "highest_NQR_line_MHz": 1.15}}}, "ground_state": {"method": "r²SCAN+U", "program": "dft", "energy_above_hull_meV_per_atom": 79, "magnetic_order": "ferrimagnetic", "kind_of_order_is_decided_in_this_method": false}, "notes_on_the_results": {"notes": ["In 10²¹ V/m², Vzz comes out as −63.0 (asymmetry 0.91) at Pu1, +82.1 (asymmetry 0.56) at Pu2 and +64.5 (asymmetry 0.65) at Pu3. That isn't given as a value, since the f shell may be partly filled, and this calculation can't be relied on for which of its orbitals are filled.", "Where the asymmetry is near 1, Vzz's sign and axis say little.", "The remaining notes are on the crystal's structure and ground state.", "The crystal's relaxation began in space group R-3m with 18 atoms in the primitive cell, and didn't keep that symmetry.", "The ground state's moments on plutonium are the spins alone, without the orbital moments that spin–orbit coupling brings. The real moments on plutonium, and their order, may be quite different, or they may vanish.", "The magnetic order is undecided, since the lowest states are too close to rank with confidence.", "The electrons with a U may settle in several states, and this is the lowest that a search found in this cell."]}, "run_times": {"this_property": ["r²SCAN+U single point with electric field gradients (18 atoms, 144 k-points, spin-polarised): 2.1 min on 16 vCPUs (Intel Xeon)."]}}